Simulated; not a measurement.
{"fragment": "CH3C(O)CH2O", "formula": "C3H5O2", "face": "Cu(111)", "about": "Part of a network of reactions for the thermal atomic layer deposition of Cu on itself. The slab was cut from the crystal at rev-vdW-DF2's lattice (a = 3.608 Å), and is 6.2 Å thick, with its lowest 50% of atoms held. In rev-vdW-DF2's tests of this slab with Cl, CO and an adatom, a finer k-mesh than the energies' moved an energy of adsorption by up to 0.02 eV (1.4%), a wider cell (where the site was the same) by 0.03 eV (2.2%), and more held layers by 0.04 eV (3.0%), where the percentages are of those energies' mean size.", "method": "Plane-wave PAW DFT. rev-vdW-DF2 made the structures and vibrations, from starts that learned potentials proposed, and r²SCAN+rVV10, optB88-vdW and RPBE are single points on those structures. optB88-vdW is close kin to rev-vdW-DF2, so their agreement shows little, and RPBE has no dispersion, so it binds large fragments too weakly. A star marks what is adsorbed. Each fragment is alone in its cell on a clean face, where a film that grows is crowded and rough. Energies are electronic, with no zero-point energy unless they say so. The slab is Cu64, with its lowest 32 atoms held, in a cell of 0.90 nm² by 25 Å, with a dipole correction. Its k-mesh is 2×2 shifted for structures and 4×4 shifted for energies, which are extrapolated from a Gaussian smearing of 0.2 eV. Each energy had a search for lower electronic states. rev-vdW-DF2's also tested for a magnet, and the other methods have spin only where it found one. Free molecules and solids were relaxed in rev-vdW-DF2 too, in cells and meshes of their own, and each method has one cutoff for them and the slab. Atoms count as bonded within 1.22 times the sum of their covalent radii plus 0.1 Å, and hollows of different stacking aren't told apart. Wavenumbers are with the slab held still, so by the reduced mass the stretch of a bond to one of its atoms is too low, by up to about half where that atom is much the lighter.", "search": "The learned potential PET-MAD relaxed 112 starts, which were made by docking it at random sites. It then tried 96 changes to the lowest. Another learned potential relaxed 144 more starts. DFT relaxed 4 of the proposed structures.", "known_errors": ["Against 9 binding energies of H, O and small molecules on Ru, Rh and Ir, derived from measurements, the mean absolute error was 0.33 eV (29% of the mean size) in rev-vdW-DF2, 0.49 (43%) in r²SCAN+rVV10, 0.33 (29%) in optB88-vdW and 0.29 (25%) in RPBE. In rev-vdW-DF2, all of them were too strong. RPBE's error is mostly that of NH₃ and two alkanes, which it binds too weakly or not at all. In rev-vdW-DF2, 7 differences between them of over 0.2 eV (0.61 on average) were 25% off, and 100% had the right sign. So rev-vdW-DF2 missed our pass mark (0.2 eV and 25%, with differences under 50% off and 85% right in sign). Trends between faces are barely tested. No measured case had a halogen, a precursor or a large ligand, or was on Mo or a compound.", "A random 75 early fragments were searched again, about three times as hard and from another seed. In rev-vdW-DF2 that found a state over 0.1 eV lower (3% of a mean formation energy) in 6 of them, by at most 0.8 eV. The larger ones among them had had about 50 to 65 starts on PET-MAD, where later ones have 112."], "first_starts_that_became_something_else_on_PET-MAD": {"CH3C(O)CHO* + H*": 6}, "formation_energy_eV": {"reaction": "3 CH4(g) + 2 H2O(g) → CH3C(O)CH2O* + 5.5 H2(g)", "rev-vdW-DF2": 3.34, "r²SCAN+rVV10": 3.4, "optB88-vdW": 3.16, "RPBE": 4.84, "range": "1.68 eV, 46% of their mean size (0.24 eV without RPBE)", "signs": "agree"}, "in_rev-vdW-DF2": {"bonded": "O to 1 Cu; O to 3 Cu", "bonds_to_the_slab_Å": {"O6–Cu(s)": [2.14], "O10–Cu(s)": [2.03, 2.03, 2.14]}, "own_bonds_Å": {"C1–C5": 1.5, "C5–O6": 1.23, "C5–C7": 1.51, "C7–O10": 1.39}, "bader_charge_e": -0.59, "bader_charges_e": {"C1": -0.0, "C5": 0.93, "O6": -1.13, "C7": 0.54, "O10": -1.11}, "work_function_eV": {"clean": 5.02, "with_it": 3.51}, "d_band_centre_of_the_bonded_atoms_when_clean_eV": -2.44, "largest_move_of_a_slab_atom_Å": 0.11, "wavenumbers_cm-1": "19i 60 73 96 136 142 216 281 323 436 442 613 797 813 971 1034 1081 1163 1211 1311 1334 1374 1412 1427 1651 2835 2859 2949 3014 3050", "poses_and_their_eV_above_it_on_the_structures_mesh": [["O to 1 Cu; O to 3 Cu", 0.0], ["O to 1 Cu; O to 3 Cu", 0.07], ["O to 3 Cu", 0.3]], "structure_Å": "C1 0.00 0.00 4.51; H2 -0.86 0.19 5.17; H3 0.76 0.77 4.71; H4 0.45 -0.98 4.74; C5 -0.36 0.07 3.05; O6 0.39 -0.42 2.21; C7 -1.66 0.76 2.71; H8 -2.47 0.19 3.21; H9 -1.64 1.76 3.21; O10 -1.90 0.89 1.35; Cu(s) 0.54 -0.52 0.08; Cu(s) -2.06 -0.62 0.00; Cu(s) -3.37 1.73 0.04; Cu(s) -0.68 1.78 -0.01"}, "run_times": ["a search for a fragment's poses with the learned potential PET-MAD (74 atoms): 1,209 s on 16 vCPUs (Intel Xeon).", "relaxations with a learned potential, and not DFT (74 atoms): 32 s on one shared H100.", "rev-vdW-DF2 relaxation of a slab, 5 runs (64 to 74 atoms): 33 to 404 s each on 16 vCPUs (AMD EPYC, Intel Xeon).", "rev-vdW-DF2 single point on a slab, with a search for lower electronic states, 3 runs (64 to 74 atoms): 22 to 424 s each on 16 vCPUs (AMD EPYC).", "r²SCAN+rVV10 single point on a slab, with a search for lower electronic states, 2 runs (64 to 74 atoms): 210 to 437 s each on 16 vCPUs (AMD EPYC, Intel Xeon).", "optB88-vdW single point on a slab, with a search for lower electronic states, 2 runs (64 to 74 atoms): 73 to 96 s each on 16 vCPUs (AMD EPYC, Intel Xeon).", "RPBE single point on a slab, with a search for lower electronic states, 2 runs (64 to 74 atoms): 43 to 50 s each on 16 vCPUs (AMD EPYC).", "rev-vdW-DF2 force constants of an adsorbate by finite differences in the DFT code, 2 runs (74 atoms): 443 to 1,040 s each on 16 vCPUs (AMD EPYC, Intel Xeon)."]}